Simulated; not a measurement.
{"formula": "GeSe", "space_group": "Pnma", "property": "a dopant's or impurity's charge states, levels and formation energy", "of": {"defect": "Zn on Ge's site"}, "series": ["Guests on Ge's site in GeSe (Pnma)", "Zn on Ge's site in different crystals"], "results": {"r²SCAN+rVV10": {"method": {"name": "r²SCAN+rVV10 supercell at one k-point, searched from several starting structures in PBEsol, corrected for its size, and set against HSE06's band edges, with the energies of the states that are stable or nearly so from a larger supercell of 96 atoms at four k-points", "program": "VASP 6.6.1 for the supercells and the alignment of the band edges, and our DFT code for the host's permittivities, gap in HSE06 and competing phases, with our own scripts for the search, the relaxations and the size correction", "known_error": "As it's run here, against 16 measured levels of s and p elements on a site (12 in Si or Ge), this method was 0.09 eV off on average, or 7% of the gap (34% at worst), where guessing mid-gap is 31% off. That passed our mark. It gave no value for 2 more. The tests of the method as it's run here weren't blind: the calculation, and our rules for which values count, were refined after results on those cases had been seen, though nothing was fitted to them. Formation energies were checked only for 8 interstitial 3d metals in Si, and were 0.43 eV (16%) from measured ones on average, and mostly too low.", "formation_energies": "They are VASP's, all lowered by 0.02 eV, which is our DFT code's difference from it on single points at a charge of 0, each with its own elements. That is because VASP's PAW files here are lighter."}, "values": {"host_band_gap_in_HSE06_eV": 1.36, "stable_charges": [0, -2], "transition_levels": [{"charges": "0/-2", "above_valence_band_eV": 1.16, "below_conduction_band_eV": 0.2}], "formation_energy_with_fermi_level_at_valence_band_top_eV": {"0": 0.79, "-1": 2.18, "-2": 3.11}, "formation_energy_with_fermi_level_in_mid_gap_eV": 0.79, "growth_for_these_energies": {"favours_the_defect": "most", "chemical_potentials_from_elements_at_0_K_eV": {"Zn": -1.21, "Ge": 0.0}, "in_equilibrium_with": ["the phases into which the crystal would decompose, in its place", "elemental Ge", "solid GeSe₂ from the Materials Project", "solid ZnSe from the Materials Project"]}}, "bader_charges": {"method": "Bader's partition of r²SCAN+rVV10's density in our DFT code, on VASP's structures and spins, in units of e. They are usually much smaller than formal charges.", "by_the_cell's_charge": {"0": {"guest": 0.78, "atom_that_it_replaces": 0.69, "nearest_neighbours": [{"element": "Se", "count": 3, "mean_charge": -0.72, "in_the_perfect_crystal": -0.69}]}, "−2": {"guest": 0.49, "atom_that_it_replaces": 0.69, "nearest_neighbours": [{"element": "Ge", "count": 2, "mean_charge": 0.5, "in_the_perfect_crystal": 0.69}, {"element": "Se", "count": 3, "mean_charge": -0.75, "in_the_perfect_crystal": -0.69}]}}}, "second_code": {"method": "Our DFT code repeated the stable states in r²SCAN+rVV10 as single points on VASP's structures and spins, with its own PAW files and its own energies of the elements. It then searched each for a lower electronic state, with the spin free and the atoms held. The structures, the band edges, any change in a larger supercell and any hydrogen-like estimate are taken from the first calculation, so those aren't checked.", "levels_above_valence_band": {"(0/−2)": {"VASP_eV": 1.16, "dft_eV": 1.18, "difference_as_percent_of_the_gap": 2.0}}, "formation_energy_from_the_elements_in_mid_gap": {"VASP_eV": -0.4, "dft_eV": -0.41, "difference_as_percent": -5.1}, "search_by_charge": {"0": "It found no state more than 0.05 eV lower.", "−2": "It found no state more than 0.05 eV lower."}}}, "HSE06": {"method": {"name": "HSE06 supercell at one k-point, with the atoms relaxed from where r²SCAN+rVV10 left them after a search in PBEsol, and corrected for its size, with r²SCAN+rVV10's changes of energy in a larger supercell of 96 atoms at four k-points", "program": "Our DFT code, after the semilocal runs in VASP 6.6.1, with our own scripts for the search, the relaxations and the size correction", "known_error": "As it's run here, against 18 measured levels of s and p elements on a site (13 in Si or Ge), this method was 0.08 eV off on average, or 9% of the gap (36% at worst), and mostly too high, where guessing mid-gap is 32% off. That passed our mark. The tests of the method as it's run here weren't blind: the calculation, and our rules for which values count, were refined after results on those cases had been seen, though nothing was fitted to them."}, "values": {"host_band_gap_eV": 1.37, "stable_charges": [0, -2], "transition_levels": [{"charges": "0/-2", "above_valence_band_eV": 1.26, "below_conduction_band_eV": 0.1}]}}, "DD-RSH-CAM": {"method": {"name": "DD-RSH-CAM supercell at one k-point, with the atoms relaxed from where r²SCAN+rVV10 left them after a search in PBEsol, and corrected for its size, with r²SCAN+rVV10's changes of energy in a larger supercell of 96 atoms at four k-points", "program": "Our DFT code, after the semilocal runs in VASP 6.6.1, with our own scripts for the search, the relaxations and the size correction", "known_error": "As it's run here, against 16 measured levels of s and p elements on a site (13 in Si or Ge), this method was 0.10 eV off on average, or 10% of the gap (42% at worst), and mostly too high, where guessing mid-gap is 31% off. That passed our mark. It gave no value for 2 more. The tests of the method as it's run here weren't blind: the calculation, and our rules for which values count, were refined after results on those cases had been seen, though nothing was fitted to them."}, "values": {"host_band_gap_eV": 1.31, "stable_charges": [0, -2], "transition_levels": [{"charges": "0/-2", "above_valence_band_eV": 1.23, "below_conduction_band_eV": 0.08}]}}}, "formation_energy_from_the_elements_in_mid_gap": {"about": "The guest comes from its element at 0 K, and any atom that it replaces returns to its own, so no compound limits their chemical potentials. The Fermi level is in the middle of HSE06's gap, and each method has its own lowest charge there. The elements have r²SCAN's structures and magnetic orders in each method, but for weak moments and moves worth under 0.05 eV, and any change that r²SCAN found in a larger supercell is added in each. Unless it's noted otherwise, the r²SCAN and rev-vdW-DF2 values are VASP's, shifted by our DFT code's difference from it on single points in r²SCAN. The HSE06 value comes from the same code and supercells as its levels, with no dispersion forces. The rev-vdW-DF2 value comes from single points in VASP on r²SCAN's structures and spins, at each charge within 0.5 eV of the lowest in r²SCAN. HSE06's and rev-vdW-DF2's formation energies haven't been checked against measurements.", "r²SCAN+rVV10": {"program": "VASP, shifted towards our DFT code", "charge": 0, "energy_eV": -0.41}, "HSE06": {"program": "our DFT code", "charge": 0, "energy_eV": -0.56, "by_charge_with_fermi_level_at_valence_band_top_eV": {"0": -0.56, "−2": 1.97}}, "rev-vdW-DF2": {"program": "VASP, shifted towards our DFT code", "charge": 0, "energy_eV": -0.09}, "agreement": {"on_the_sign": "too near zero to tell", "spread_eV": 0.47, "spread_as_percent_of_the_mean_size": 133}}, "explaining_quantities": {"about": "These are for the first supercell, and the charges that came out stable, except those whose energy is only an estimate. Each functional relaxes from the last one's structure, and stops once it's predicted to gain under 8 meV more (16 in r²SCAN, after its first step), so distances may be a few hundredths of an Å off its own minimum, or still the last one's. One k-point can split bonds that should be equal, by as much as 6% for a soft centre in a narrow gap, and so a splitting of that size doesn't show a real distortion. A guest's move off its site may be false too. Orbitals are Kohn–Sham ones at the supercell's one k-point, which misses the band edges, and count from that functional's own valence-band top with no correction for the cell's charge, so they aren't transition levels. The nearest atoms needn't all be bonded.", "host_band_edges_on_r²SCAN+rVV10's_structure_with_the_mean_potentials_aligned": {"r²SCAN+rVV10": {"valence_band_top_eV": 0.0, "conduction_band_bottom_eV": 1.02}, "HSE06": {"valence_band_top_eV": -0.15, "conduction_band_bottom_eV": 1.21}}, "host_static_permittivity_in_r²SCAN_principal_values": [16.9, 17.6, 22.3], "r²SCAN+rVV10": {"moments_and_shares": "within VASP's atomic spheres", "nearest_atoms_of_the_replaced_atom_Å": {"Se": [2.54, 2.55, 2.56]}, "by_charge": {"0": {"nearest_atoms_Å": {"Se": [2.37, 2.37]}, "guest_off_its_site_Å": 0.85, "largest_move_of_a_host_atom_Å": 0.26, "the_cell's_moment_μB": 0, "highest_filled_orbital": {"eV": -0.18, "percent_on_the_guest": 1}, "lowest_empty_orbital": {"eV": 1.39, "percent_on_the_guest": 0}}, "-2": {"nearest_atoms_Å": {"Se": [2.64, 3.19], "Ge": [2.65]}, "guest_off_its_site_Å": 0.44, "largest_move_of_a_host_atom_Å": 0.72, "the_cell's_moment_μB": 0, "highest_filled_orbital": {"eV": 0.22, "percent_on_the_guest": 10}, "lowest_empty_orbital": {"eV": 1.36, "percent_on_the_guest": 0}}}}, "HSE06": {"moments_and_shares": "Hirshfeld's and Voronoi's, in our DFT code", "nearest_atoms_of_the_replaced_atom_Å": {"Se": [2.53, 2.55, 2.56]}, "by_charge": {"0": {"nearest_atoms_Å": {"Se": [2.39, 2.39]}, "guest_off_its_site_Å": 0.82, "largest_move_of_a_host_atom_Å": 0.27, "the_cell's_moment_μB": 0, "highest_filled_orbital": {"eV": -0.19, "percent_on_the_guest": 1}, "lowest_empty_orbital": {"eV": 1.74, "percent_on_the_guest": 1}}, "-2": {"nearest_atoms_Å": {"Se": [2.64, 3.19], "Ge": [2.68, 2.75]}, "guest_off_its_site_Å": 0.43, "largest_move_of_a_host_atom_Å": 0.69, "the_cell's_moment_μB": 0, "highest_filled_orbital": {"eV": 0.31, "percent_on_the_guest": 11}, "lowest_empty_orbital": {"eV": 1.74, "percent_on_the_guest": 0}}}}, "DD-RSH-CAM": {"moments_and_shares": "Hirshfeld's and Voronoi's, in our DFT code", "nearest_atoms_of_the_replaced_atom_Å": {"Se": [2.54, 2.55, 2.56]}, "by_charge": {"0": {"guest_off_its_site_Å": 0.77, "largest_move_of_a_host_atom_Å": 0.28, "the_cell's_moment_μB": 0, "highest_filled_orbital": {"eV": -0.17, "percent_on_the_guest": 0}, "lowest_empty_orbital": {"eV": 1.69, "percent_on_the_guest": 1}}, "-2": {"nearest_atoms_Å": {"Se": [2.62, 2.65, 3.19], "Ge": [2.72, 2.77]}, "guest_off_its_site_Å": 0.42, "largest_move_of_a_host_atom_Å": 0.67, "the_cell's_moment_μB": 0, "highest_filled_orbital": {"eV": 0.34, "percent_on_the_guest": 11}, "lowest_empty_orbital": {"eV": 1.69, "percent_on_the_guest": 1}}}}}, "structure": {"host": {"relaxed_in": "r²SCAN+rVV10", "relaxed_by": "our DFT code", "cell": {"a": 10.967, "b": 3.797, "c": 4.549}, "sites": [["Ge", "4c", 0.1245, 0.25, 0.1161], ["Se", "4c", 0.3517, 0.25, 0.9891]], "starting_structure": "a measured one from the Crystallography Open Database"}, "defect_in_r²SCAN+rVV10": {"supercell_vectors_Å": [[0.0, -3.797, -9.098], [0.0, -11.391, 0.0], [-10.967, 0.0, -4.549]], "the_16_nearest_atoms_from_the_guest_by_charge_Å": {"0": [["Se", 1.99, 0.01, -1.25], ["Se", -0.38, 2.0, 1.21], ["Se", -0.42, -1.99, 1.21], ["Ge", 2.11, -1.94, 1.84], ["Ge", 2.11, 1.98, 1.85], ["Se", -0.39, 1.87, -3.29], ["Se", -0.34, -1.89, -3.33], ["Se", 1.75, 0.01, 3.46], ["Ge", -0.64, 3.81, -0.54], ["Ge", -0.67, -3.81, -0.54], ["Se", -3.7, -0.04, 1.31], ["Ge", 2.14, 1.98, -2.84], ["Ge", 2.16, -1.94, -2.86], ["Ge", -3.38, 1.85, -1.5], ["Ge", -0.72, 0.0, 4.09], ["Ge", -3.39, -1.93, -1.51]], "-2": [["Se", 0.68, 1.94, 1.59], ["Se", 0.7, -1.94, 1.59], ["Se", 2.53, 0.01, -0.76], ["Ge", -1.6, -1.68, -1.27], ["Ge", -1.74, 1.61, -1.29], ["Se", -2.56, -0.11, 1.91], ["Se", 0.73, -1.9, -3.13], ["Se", 0.77, 1.91, -3.16], ["Ge", 0.31, 3.8, -0.05], ["Ge", 0.32, -3.81, -0.05], ["Se", -2.41, -0.07, -3.02], ["Ge", 3.19, -1.86, 2.05], ["Ge", 3.17, 1.91, 2.06], ["Ge", 0.45, -0.01, 4.3], ["Ge", 3.17, -1.82, -2.34], ["Ge", 3.18, 1.87, -2.36]]}}}, "notes": {"on all the methods": ["Charges from +2 to −2 were calculated, in a supercell of 48 atoms whose images lie 9.9 Å apart. There, at one mean-value k-point, away from Γ, VASP relaxed 59 defect structures with PBEsol, and then, with r²SCAN+rVV10, the best at each charge that the defect held. A relaxation stops, often at its first step in the second functional, once it is predicted to gain under 4 meV more in the first or 8 meV in the second (16 after its first step), and that gain is counted. One that runs out of steps may have up to 50 meV left. The size correction (after Kumagai and Oba) uses a static permittivity of 17 to 22 by axis. Of the structures in PBEsol, 36 began from random distortions, at charges of 0, −1 and −2, and four of these came to no usable end. Where PBEsol left other forms near the best there, the lowest few were relaxed in r²SCAN+rVV10 too. Last, three in PBEsol began from the best structure of a nearby charge. That stage found no clearly lower state that is counted. Since the first supercell's size can decide between close structures, one more of them, at a charge of −2, was relaxed in r²SCAN+rVV10 in a larger one too. No clearly lower state came of that.", "That near the conduction-band bottom, and at so high a charge, (0/−2) may not lie in the gap at all, given the error of the correction for the cell's size.", "An electron that might trap itself beside it wasn't sought.", "Only the nearest neighbours are listed, so longer bonds may be left out.", "Every value leaves out spin–orbit coupling, which in r²SCAN+rVV10 narrows the host's gap by 0.02 eV (2%).", "The host was relaxed with its symmetry kept. On a coarser k-mesh that both codes took, VASP's gap with the supercell's PAW files differs from our DFT code's in HSE06 by −0.004 eV (−0.3%), and in DD-RSH-CAM by +0.037 eV (+2.8%).", "DD-RSH-CAM's share of exact exchange comes from the electronic permittivity in r²SCAN, and wasn't made self-consistent. Fitted to the screening in the random-phase approximation on r²SCAN's bands, its inverse range is 1.23 Å⁻¹.", "The search can still miss a lower structure. In 91 settled defects of a random sample, twelve further random starting structures at each charge that they held lowered the least energy at some Fermi level by over 0.1 eV in 11, in r²SCAN's first supercell. The median of those falls was 0.4 eV (17% of the gap), and the largest 1.9 eV. Counting unstable charges too, 27 of 424 states fell by over 0.1 eV. This record's values include no such further random structures.", "To scale any error here, 0.1 eV is 7.4% of this crystal's gap in HSE06. The tests and other runs of ours that the methods' notes cite mostly used earlier builds of the programs."], "on r²SCAN+rVV10": ["Aligned by the mean electrostatic potential, HSE06's valence-band top lies 0.15 eV below r²SCAN+rVV10's, and its conduction-band bottom 0.19 eV above r²SCAN+rVV10's, whose gap is 1.02 eV with the supercell's settings. Unless it is said below, a deep level stays put while those edges move, so its depth changes by that edge's shift.", "With r²SCAN+rVV10, VASP also relaxed the states that are stable or nearly so in a larger supercell, of 96 atoms whose images lie 14.2 Å apart, and corrected them likewise. That changed their energies by +0.04 eV at 0, +0.09 eV at −1 and +0.18 eV at −2. In that cell they and the perfect crystal were last relaxed with four k-points in place of one, which by itself changed their energies by up to 0.02 eV. The results include those changes, while the structures and the relaxation that follows a capture are the first cell's. Any other charge takes the change of the nearest one that was repeated. Counting from the valence-band top, the first cell alone gave (0/−2) at 1.09 eV.", "The level (0/−2) takes more than one electron at once (negative U), and there the charge −1 lies 0.23 eV higher.", "At a charge of 0, it has 3 Se at 2.36 Å, where Ge had 3 Se at 2.56 Å, and lies 0.9 Å off the site. At a charge of −2, it has 3 Se at 2.60 to 2.64 Å and 2 Ge at 2.65 to 2.70 Å, where Ge had 3 Se at 2.56 Å, and lies 0.4 Å off the site, and 2 Ge atoms have moved 0.6 to 0.7 Å towards the defect's site.", "These energies put the crystal 12 meV per atom above its competing phases of other formulas, which is within the functional's error, so it is taken as level with them, which narrows the chemical potentials' range or fixes them.", "At a charge of −2 the defect can capture a hole from the valence-band top, which frees 0.93 eV. The atoms then move, by 6.8 amu^½ Å in mass-weighted distance, and give 0.30 eV to phonons, so the emission peaks at 0.63 eV. By the forces that set off that motion, the phonons' mean energy is 13 meV, and so the Huang–Rhys factor is 24. That makes the band 0.15 eV wide at half its height in the cold, and 0.30 eV at 300 K. The two states' parabolas cross 0.32 eV up, which is the classical barrier to capture without light. Any error in HSE06's gap passes into these energies. This capture is at the level (−1/−2), 0.93 eV above the valence-band top and 0.43 eV below the conduction-band bottom. That isn't among the levels above, since the state at a charge of −1 misses being stable by 0.23 eV where it comes nearest. In that state, with one unpaired electron and 44% of the atoms' spin on one Zn, one Ge and one Se, it has 3 Se at 2.56 to 2.63 Å and 2 Ge at 2.88 to 2.98 Å, where Ge had 3 Se at 2.56 Å, and lies 0.4 Å off the site. Stiff modes rule the phonons' mean energy, so the Huang–Rhys factor is a lower bound. In our tests of an earlier version of this method in GaN, emission peaks were 0.15 to 0.9 eV too low, or 4 to 26% of its gap.", "The chemical potentials rest on energies at 0 K in r²SCAN+rVV10, by our DFT code, of the elements, the host and any competing phases, each relaxed within its symmetry and searched for lower magnetic states in small cells. Those phases were picked from lists of known and predicted crystals by earlier calculations and learned potentials' estimates, so one may have been missed. Unmeasured cells that seem to be only the host with a little of the guest weren't counted."], "on HSE06": ["Our DFT code then relaxed the perfect cell and three of the defect's structures in HSE06, on the same lattice but without dispersion forces. The perfect cell's atoms moved by up to 0.02 Å, which gained 0.01 eV, and the defect's structures were given the same moves beforehand. The valence-band top and the gap of 1.37 eV are HSE06's by our DFT code for the crystal's own cell, whose atoms were relaxed likewise, but on a k-mesh and with its symmetry kept. That widened the gap by 0.01 eV.", "At each structure's end our DFT code searched for a lower electronic state, with the net spin free. The atoms were held in that search, so it can miss a state that is lower only once they have moved. For the states that count it found none more than 0.03 eV lower.", "With r²SCAN+rVV10, VASP also relaxed the states that are stable or nearly so in a larger supercell, of 96 atoms whose images lie 14.2 Å apart, and corrected them likewise. That changed their energies by +0.04 eV at 0, +0.09 eV at −1 and +0.18 eV at −2. In that cell they and the perfect crystal were last relaxed with four k-points in place of one, which by itself changed their energies by up to 0.02 eV. HSE06 wasn't run in that cell, and its energies at those charges are given the same changes. Any other charge takes the change of the nearest one that was repeated.", "As the Fermi level rises through the gap, the defect's charge goes from 0 to −2. (0/−2) lies 1.26 eV above the valence-band top and 0.10 eV below the conduction-band bottom. It takes more than one electron at once (negative U), and there the charge −1 lies 0.25 eV higher. No positive state was found to be stable in the gap.", "Counting from the valence-band top, the study from r²SCAN+rVV10's energies, in HSE06's gap of 1.36 eV on r²SCAN's structure, has (0/−2) at 1.16 eV.", "At a charge of −2, it has 3 Se at 2.60 to 2.64 Å and 2 Ge at 2.68 to 2.75 Å, where Ge had 3 Se at 2.55 Å, and lies 0.4 Å off the site.", "The defect's own relaxation in HSE06 gained 0.02 eV at 0, 0.03 eV at −1 and 0.03 eV at −2.", "The following capture's numbers are only for information, and aren't settled, since one of its two states isn't counted as stable. At a charge of −2 the defect can capture a hole from the valence-band top, which frees 1.01 eV. The atoms then move, by 6.8 amu^½ Å in mass-weighted distance, and give 0.31 eV to phonons, so the emission peaks at 0.70 eV. By the forces that set off that motion, the phonons' mean energy is 14 meV, and so the Huang–Rhys factor is 22. That makes the band 0.16 eV wide at half its height in the cold, and 0.30 eV at 300 K. The two states' parabolas cross 0.39 eV up, which is the classical barrier to capture without light. Any error in HSE06's gap passes into these energies. This capture is at the level (−1/−2), 1.01 eV above the valence-band top and 0.36 eV below the conduction-band bottom. That isn't among the levels above, since the state at a charge of −1 misses being stable by 0.25 eV where it comes nearest. In that state, with one unpaired electron and 44% of the atoms' spin on one Zn and two Ge, it has 3 Se at 2.56 to 2.60 Å and 2 Ge at 2.96 to 3.07 Å, where Ge had 3 Se at 2.55 Å, and lies 0.4 Å off the site."], "on DD-RSH-CAM": ["Our DFT code then relaxed the perfect cell and three of the defect's structures in DD-RSH-CAM, on the same lattice but without dispersion forces. The perfect cell's atoms moved by up to 0.02 Å, which gained 0.01 eV, and the defect's structures were given the same moves beforehand. The valence-band top and the gap of 1.31 eV are DD-RSH-CAM's by our DFT code for the crystal's own cell, whose atoms were relaxed likewise, but on a k-mesh and with its symmetry kept. That hardly changed the gap. DD-RSH-CAM's share of exact exchange falls from 100% at short range to 8% at long range, which is the inverse of the crystal's electronic permittivity, and is half way between at 0.4 Å.", "At each structure's end our DFT code searched for a lower electronic state, with the net spin free. The atoms were held in that search, so it can miss a state that is lower only once they have moved. For the states that count it found none more than 0.03 eV lower.", "With r²SCAN+rVV10, VASP also relaxed the states that are stable or nearly so in a larger supercell, of 96 atoms whose images lie 14.2 Å apart, and corrected them likewise. That changed their energies by +0.04 eV at 0, +0.09 eV at −1 and +0.18 eV at −2. In that cell they and the perfect crystal were last relaxed with four k-points in place of one, which by itself changed their energies by up to 0.02 eV. DD-RSH-CAM wasn't run in that cell, and its energies at those charges are given the same changes. Any other charge takes the change of the nearest one that was repeated.", "As the Fermi level rises through the gap, the defect's charge goes from 0 to −2. (0/−2) lies 1.23 eV above the valence-band top and 0.08 eV below the conduction-band bottom. It takes more than one electron at once (negative U), and there the charge −1 lies 0.18 eV higher. No positive state was found to be stable in the gap.", "Counting from the valence-band top, the study from r²SCAN+rVV10's energies, in HSE06's gap of 1.4 eV, has (0/−2) at 1.16 eV. That puts (0/−2) 0.20 eV below HSE06's conduction-band bottom.", "The defect's own relaxation in DD-RSH-CAM gained 0.04 eV at 0, 0.04 eV at −1 and 0.04 eV at −2.", "The following capture's numbers are only for information, and aren't settled, since one of its two states isn't counted as stable. At a charge of −2 the defect can capture a hole from the valence-band top, which frees 1.04 eV. The atoms then move, by 6.7 amu^½ Å in mass-weighted distance, and give 0.30 eV to phonons, so the emission peaks at 0.74 eV. By the forces that set off that motion, the phonons' mean energy is 14 meV, and so the Huang–Rhys factor is 22. That makes the band 0.15 eV wide at half its height in the cold, and 0.30 eV at 300 K. The two states' parabolas cross 0.46 eV up, which is the classical barrier to capture without light. Any error in DD-RSH-CAM's gap passes into these energies. This capture is at the level (−1/−2), 1.04 eV above the valence-band top and 0.26 eV below the conduction-band bottom. That isn't among the levels above, since the state at a charge of −1 misses being stable by 0.18 eV where it comes nearest. In that state, with one unpaired electron and 43% of the atoms' spin on one Zn and two Ge, it has 3 Se at 2.58 to 2.63 Å and 2 Ge at 2.97 to 3.06 Å, where Ge had 3 Se at 2.56 Å, and lies 0.4 Å off the site."]}, "run_times": ["HSE06 single point, with a search for lower states, in our DFT code, 2 runs (48 atoms): 402 to 418 s each on 8 vCPUs (Intel Xeon).", "HSE06 relaxation, with a search for lower states, in our DFT code, 4 runs (48 atoms): 200 to 639 s each on 8 vCPUs (AMD EPYC, Intel Xeon).", "HSE06 band edges of the host in our DFT code (8 atoms): 8 s on 16 vCPUs (AMD EPYC).", "HSE06 relaxation of the host's own cell in our DFT code (8 atoms): 38 s on 8 vCPUs (Intel Xeon).", "HSE06 band edges of the host in our DFT code (8 atoms): 20 s on 8 vCPUs (AMD EPYC).", "DD-RSH-CAM single point, with a search for lower states, in our DFT code, 2 runs (48 atoms): 500 to 544 s each on 8 vCPUs (Intel Xeon).", "DD-RSH-CAM relaxation, with a search for lower states, in our DFT code, 4 runs (48 atoms): 152 to 796 s each on 8 vCPUs (AMD EPYC, Intel Xeon).", "DD-RSH-CAM band edges of the host in our DFT code (8 atoms): 10 s on 16 vCPUs (AMD EPYC).", "DD-RSH-CAM relaxation of the host's own cell in our DFT code (8 atoms): 96 s on 8 vCPUs (Intel Xeon).", "DD-RSH-CAM band edges of the host in our DFT code (8 atoms): 53 s on 8 vCPUs (Intel Xeon).", "HSE06 single point of a reference in our DFT code, 2 runs (2 atoms): 15 to 16 s each on 8 vCPUs (AMD EPYC).", "r²SCAN+rVV10 single point, with a search for lower states, in our DFT code, 3 runs (48 atoms): 37 to 154 s each on 8 vCPUs (AMD EPYC, Intel Xeon).", "r²SCAN+rVV10 single point of a reference in our DFT code, 2 runs (2 atoms): 3 to 4 s each on 8 vCPUs (AMD EPYC)."]}